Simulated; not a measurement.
{"defect": "interstitial H", "place": "6.8 Å into the Ge from interface 2, the lower (001) face of Ge under Al₂O₃", "stack": "Al₂O₃ on Ge(001)", "series": ["interstitial H in a stack of Al₂O₃ on Ge(001), by its depth at interface 1, the upper (001) face of Ge under Al₂O₃"], "model": "The clean cell has 242 atoms and is 11.4 × 11.4 Å in the plane. It repeats 17 Å of Ge and 13 Å of amorphous Al₂O₃, with no vacuum. The cell is a periodic stack of 17 Å of Ge(001), at its own r²SCAN lattice in the plane, and 13 Å of amorphous Al₂O₃, of about 3.1 g/cm³. The channel's two faces have 25 Ge–O and 4 Ge–H bonds, and 2 Ge–Ge between their own atoms. The film has just enough oxygen to close every shell. The learned potentials NEP89 and PET-MAD melted the film and cooled it over about 140 ps, with restraints that kept the faces' chosen bonds, the layers and a small dipole, and kept it from crystallising. It was chosen from several such quenches for a clean gap and a weak field in the channel, in r²SCAN. r²SCAN made and undid 12 defects in it, to let it settle, and relaxed its atoms and its period. A real interface has many local structures, and this is only one model. ", "method": "Plane-wave PAW DFT in our DFT code, with waves that fade out about a cutoff of 510 eV and end at 561, the one k-point (¼, ¼, ¼) and 0.01 eV of Gaussian smearing. The meta-GGA r²SCAN and the screened hybrid HSE06 each relaxed all the atoms, at a fixed lattice. The learned potential PET-MAD, which knows no charge, relaxed 64 starts near this site and proposed 27 forms. Rough neutral single points, and then the relaxed states' orbitals, suggested which charges could be stable with the Fermi level between about -0.3 and 1.1 eV on HSE06's scale below. No charge past ±4 was tried, nor past ±2 in a cell that differs from the clean one only by an O atom or an added H. r²SCAN relaxed the likeliest forms, and some that were built by rule, with the charge +1, 0 or −1. In each charge that it held, it also relaxed any new form among the lowest two that another learned potential found from those forms and 32 or more distortions. That search had two rounds, whose starts and forms are counted together, repeats included. The second had more and other distortions, and handed up to twice as many forms to r²SCAN. HSE06 relaxed the lowest of them and further starts, with the charge +1, 0 or −1. Each charge's lowest state was then solved again, in every functional, with a free spin and a search for lower electronic states. A charge counts only if it stays at the defect. Its periodic images are removed by this study's own solution of Komsa and Pasquarello's model, with a Gaussian charge and a fitted dipole between layers of calculated permittivity, lined up at the far atoms. As a check, HSE06 relaxed each state again in a cell of twice the area, without that search. A layer's band edges are calculated apart, in the same functional on a k-mesh, and lined up by the potential at its inner atoms. They are the bulk material's, and lack a thin layer's confinement, though a monolayer's are those of the lone sheet. A crystal's have r²SCAN's shift from spin–orbit coupling, which nothing else has, and a glass's lie in the tails of its bands. No energy has vibrations or temperature.", "known_errors": "Against 10 measured levels of dangling bonds at Si and SiC under SiO₂, HSE06 was 0.58 eV off on average (28% of the gap). That failed our check, as it did no better between like cases than predicting no change. On Si its +1/0 levels were on average 0.31 eV too low (28%), and its 0/−1 levels 0.13 eV too high (12%). On SiC those of a C adatom over a second-layer C, which may not be the measured centre, were 2.01 eV too high (62%). Against 46 measured levels of main-group defects in bulk crystals, placed in the middle of such stacks' channels, HSE06 gave a value for 43, and was 0.13 eV off on average (7% of the gap). That missed our marks, but beat predicting no change between like cases. Against 24 measured levels of transition metals placed likewise, HSE06 was 0.18 eV off on average (13% of the gap). That passed our check. Against 9 measured levels in insulators, which are less surely assigned, HSE06 gave a value for 7, and was 0.54 eV off on average (8% of the insulator's calculated gap), mostly too low. That missed our marks, but beat predicting no change between like cases. Against 36 measured valence offsets at insulators, HSE06 was 0.73 eV off on average (36% of their size), mostly too low. That missed our marks, but beat predicting no change between like cases. HSE06's isotropic hyperfine couplings were a median of 22% from 9 measured ones. That missed our marks, but beat predicting no change between like cases. This stack's HSE06 barrier for holes from Ge into amorphous Al₂O₃, as a mean over its interfaces, is 0.90 eV (28%) under one laboratory's measurement. A 4×4 k-mesh moved r²SCAN's formation energies of seven defects by up to 0.03 eV (about 1%) in a stack on Si that is 12 Å wide, and a Si vacancy's by 0.18 eV (about 5%) in one of 11 Å. The search for forms had one round unless the method says two, and it can miss a lower one, above all in a glass. After one round, a harder search put some charge over 0.1 eV lower in r²SCAN in 18 of 70 random defects, by 0.55 eV on average (19% of those formation energies) and up to 1.3. After two, a third round did so in 8 of 50 others, by 0.47 eV on average (23% of those formation energies) and up to 1.0. A state with fewer than two unpaired electrons had our DFT code's light search for lower electronic states, and its standard one lowered none of 180 such states. In 139 defects, VASP's r²SCAN levels on the same structures differed by 0.02 eV on average (0.8% of the first layer's HSE06 gap).", "notes": ["A cell of twice the area moves HSE06's energy of charge 0 by +0.15 eV, so the values aren't converged to better than that."], "conventions": "Edges, levels and orbitals count from each functional's own valence edge of Ge, where that layer comes nearest to the defect. A formation energy has the Fermi level there, and exchanges atoms with H₂ molecules. Atoms keep their numbers in the clean stack. The near atoms' places count from the defect's centre, with z across the layers. Each is at its periodic image nearest that, so a bond may cross the cell's edge. An IAO charge is an atom's charge in our DFT code's intrinsic atomic orbitals. A distortion includes any shift of whole layers against each other, which so small a cell can exaggerate.", "band_edges_eV": {"HSE06": {"Ge": {"valence": 0.0, "conduction": 0.67}, "amorphous Al₂O₃": {"valence": -2.25, "conduction": 3.18}}, "HISS": {"Ge": {"valence": 0.0, "conduction": 0.93}, "amorphous Al₂O₃": {"valence": -2.69, "conduction": 3.82}}, "TASK": {"Ge": {"valence": 0.0, "conduction": 0.73}, "amorphous Al₂O₃": {"valence": -1.77, "conduction": 4.34}}, "r²SCAN": {"Ge": {"valence": 0.0, "conduction": 0.26}, "amorphous Al₂O₃": {"valence": -1.65, "conduction": 2.73}}, "G₀W₀ from HSE06, in the bulk crystal, on HSE06's scale, with no like correction to the defect's levels": {"known_error": "G₀W₀'s edges aren't shown to be better than the hybrids'.", "Ge": {"valence": -0.51, "conduction": 0.27}}}, "lowest held charges as the Fermi level rises through the gap of Ge": {"HSE06": ["+1", "−1"], "HISS": ["+1", "−1"], "TASK": ["+1", "−1"], "r²SCAN": ["+1", "−1"]}, "charge_transition_levels": [{"charges": "+1/0", "eV": {"HSE06": 0.43, "HISS": 0.63, "TASK": 0.37, "r²SCAN": 0.18}, "against Ge": {"in the gap": ["HSE06", "HISS", "TASK", "r²SCAN"]}, "in_HSE06": {"both_charges_can_be_the_lowest": false, "mass_weighted_distortion_angstrom_root_u": 1.6, "from the edges of Ge, eV": {"over_valence": 0.43, "under_conduction": 0.24}, "from the edges of amorphous Al₂O₃, eV": {"over_valence": 2.68, "under_conduction": 2.76}, "at the fixed atoms of charge +1": {"vertical_level_eV": 0.5, "relaxation_energy_eV": 0.07}, "at the fixed atoms of charge 0": {"vertical_level_eV": 0.36, "relaxation_energy_eV": 0.07}, "eV in a cell of twice the area": 0.57}}, {"charges": "+1/−1", "eV": {"HSE06": 0.35, "HISS": 0.58, "TASK": 0.33, "r²SCAN": 0.17}, "against Ge": {"in the gap": ["HSE06", "HISS", "TASK", "r²SCAN"]}, "in_HSE06": {"both_charges_can_be_the_lowest": true, "mass_weighted_distortion_angstrom_root_u": 8.5, "note": "The two charges differ in their bonds, so the distortion and any relaxation energy include that rebonding, which may have a barrier.", "from the edges of Ge, eV": {"over_valence": 0.35, "under_conduction": 0.31}, "from the edges of amorphous Al₂O₃, eV": {"over_valence": 2.6, "under_conduction": 2.83}, "eV in a cell of twice the area": 0.38}}, {"charges": "0/−1", "eV": {"HSE06": 0.27, "HISS": 0.54, "TASK": 0.3, "r²SCAN": 0.17}, "against Ge": {"in the gap": ["HSE06", "HISS", "TASK", "r²SCAN"]}, "in_HSE06": {"both_charges_can_be_the_lowest": false, "mass_weighted_distortion_angstrom_root_u": 8.6, "note": "The two charges differ in their bonds, so the distortion and any relaxation energy include that rebonding, which may have a barrier.", "from the edges of Ge, eV": {"over_valence": 0.27, "under_conduction": 0.39}, "from the edges of amorphous Al₂O₃, eV": {"over_valence": 2.53, "under_conduction": 2.91}, "eV in a cell of twice the area": 0.19}}], "U = E(q+1) + E(q−1) − 2E(q), in eV, by q": {"0": {"HSE06": -0.16, "HISS": -0.08, "TASK": -0.07, "r²SCAN": -0.01}}, "charge_states": [{"charge": "+1", "formation_energy_eV": {"HSE06": 1.23, "HISS": 1.09, "r²SCAN": 1.36}, "in_HSE06": {"net_spin_moment_mu_B": 0, "atoms": [{"atom": "H243", "bonds_angstrom": {"Ge44": 1.665, "Ge35": 1.668}, "bond_angles_degrees": [164.7], "iao_charge": -0.1}, {"atom": "Ge35", "bonds_angstrom": {"H243": 1.668, "Ge27": 2.44, "Ge43": 2.444, "Ge28": 2.467}, "bond_angles_degrees": [96.2, 99.9, 105.1, 116.5, 116.8, 117.0], "iao_charge": 0.18, "iao_charge_in_the_clean_stack": 0.0}, {"atom": "Ge44", "bonds_angstrom": {"H243": 1.665, "Ge52": 2.436, "Ge34": 2.437, "Ge49": 2.453}, "bond_angles_degrees": [95.4, 99.7, 107.6, 116.1, 116.6, 116.8], "iao_charge": 0.18, "iao_charge_in_the_clean_stack": 0.0}], "new_bonds_angstrom": {"Ge35–H243": 1.67, "Ge44–H243": 1.67}, "broken_bonds_angstrom": {"Ge35–Ge44": 3.3}, "largest_move_of_a_host_atom_angstrom": {"within 5 Å": 0.42, "beyond": 0.08}, "localised_orbitals": [{"eV": 0.48, "spin": "both", "filling": 0.0, "share_on_the_near_atoms": 0.48, "largest_shares": {"Ge44": 0.13, "Ge35": 0.12, "H243": 0.09, "Ge45": 0.03}}], "included_correction_for_periodic_images_eV": 0.06, "near_atoms_angstrom": {"H243": [0.08, 0.09, -0.01], "Ge44": [0.87, -1.0, 0.96], "Ge35": [-1.03, 0.88, -0.97], "Ge52": [2.12, 0.67, 2.22], "Ge34": [2.13, -2.23, -0.73], "Ge43": [-2.27, 2.11, 0.74], "Ge28": [0.61, 2.17, -2.28], "Ge27": [-2.23, -0.89, -2.14], "Ge49": [-0.83, -2.27, 2.2], "Ge36": [2.03, 3.47, -0.71], "Ge47": [3.45, 2.06, 0.72], "Ge51": [-0.77, 3.46, 2.13], "Ge31": [3.44, -0.72, -2.18], "Ge60": [0.6, 2.04, 3.57], "Ge20": [1.97, 0.66, -3.65], "Ge26": [0.66, -3.66, -2.06], "Ge17": [-0.72, -2.29, -3.51]}}, "change of HSE06's formation energy in a cell of twice the area, eV": 0.01, "higher_forms_without_the_electronic_search": {"r²SCAN": [{"eV_higher": 0.06, "net_spin_moment_mu_B": 0, "new_bonds_angstrom": {"Ge36–H243": 1.65, "Ge42–H243": 1.65}, "broken_bonds_angstrom": {"Ge36–Ge42": 3.29}}, {"eV_higher": 0.12, "net_spin_moment_mu_B": 0, "new_bonds_angstrom": {"Ge43–H243": 1.65, "Ge51–H243": 1.65}, "broken_bonds_angstrom": {"Ge43–Ge51": 3.3}}]}}, {"charge": "0", "formation_energy_eV": {"HSE06": 1.66, "HISS": 1.72, "r²SCAN": 1.54}, "in_HSE06": {"net_spin_moment_mu_B": 1, "atoms": [{"atom": "H243", "bonds_angstrom": {"Ge44": 1.679, "Ge35": 1.682}, "bond_angles_degrees": [173.1], "iao_charge": -0.07}, {"atom": "Ge35", "bonds_angstrom": {"H243": 1.682, "Ge43": 2.421, "Ge27": 2.434, "Ge28": 2.437}, "bond_angles_degrees": [100.4, 101.0, 101.4, 116.0, 116.4, 117.1], "iao_charge": 0.05, "iao_charge_in_the_clean_stack": 0.0}, {"atom": "Ge44", "bonds_angstrom": {"H243": 1.679, "Ge34": 2.409, "Ge52": 2.423, "Ge49": 2.43}, "bond_angles_degrees": [97.9, 100.0, 104.8, 115.7, 116.6, 117.2], "iao_charge": 0.04, "iao_charge_in_the_clean_stack": 0.0}], "new_bonds_angstrom": {"Ge35–H243": 1.68, "Ge44–H243": 1.68}, "broken_bonds_angstrom": {"Ge35–Ge44": 3.35}, "largest_move_of_a_host_atom_angstrom": {"within 5 Å": 0.46, "beyond": 0.1}, "hirshfeld_spins": {"Ge44": 0.2, "Ge35": 0.2}, "hyperfine_couplings_MHz": [{"atom": "Ge35", "isotope": "Ge-73", "isotropic": -99.5, "principal_values": [-123.2, -87.8, -87.4]}, {"atom": "Ge44", "isotope": "Ge-73", "isotropic": -86.5, "principal_values": [-111.8, -74.0, -73.8]}, {"atom": "H243", "isotope": "H-1", "isotropic": -58.1, "principal_values": [-74.3, -74.1, -26.0]}, {"atom": "Ge45", "isotope": "Ge-73", "isotropic": -38.5, "principal_values": [-39.5, -38.3, -37.5]}], "localised_orbitals": [{"eV": 0.39, "spin": "up", "filling": 1.0, "share_on_the_near_atoms": 0.54, "largest_shares": {"Ge44": 0.15, "Ge35": 0.14, "H243": 0.1, "Ge45": 0.03}}], "included_correction_for_periodic_images_eV": 0.0, "near_atoms_angstrom": {"H243": [0.0, 0.0, 0.0], "Ge44": [0.88, -1.04, 0.98], "Ge35": [-1.03, 0.91, -0.97], "Ge52": [2.12, 0.63, 2.22], "Ge34": [2.13, -2.24, -0.69], "Ge43": [-2.28, 2.11, 0.71], "Ge28": [0.58, 2.18, -2.29], "Ge27": [-2.24, -0.85, -2.15], "Ge49": [-0.8, -2.29, 2.22], "Ge47": [3.43, 2.05, 0.72], "Ge36": [2.02, 3.46, -0.72], "Ge31": [3.43, -0.73, -2.17], "Ge51": [-0.78, 3.44, 2.12], "Ge60": [0.6, 2.02, 3.55], "Ge20": [1.95, 0.67, -3.63], "Ge26": [0.66, -3.64, -2.05], "Ge17": [-0.73, -2.27, -3.5]}}, "change of HSE06's formation energy in a cell of twice the area, eV": 0.15, "higher_forms_without_the_electronic_search": {"HSE06": [{"eV_higher": 0.3, "net_spin_moment_mu_B": 1, "new_bonds_angstrom": {"Ge35–H243": 1.67}}], "r²SCAN": [{"eV_higher": 0.25, "net_spin_moment_mu_B": 1, "new_bonds_angstrom": {"Ge42–H243": 1.63}}]}}, {"charge": "−1", "formation_energy_eV": {"HSE06": 1.93, "HISS": 2.26, "r²SCAN": 1.7}, "in_HSE06": {"net_spin_moment_mu_B": 0, "atoms": [{"atom": "H243", "bonds_angstrom": {"Ge35": 1.671}, "iao_charge": -0.17}], "new_bonds_angstrom": {"Ge35–H243": 1.67}, "largest_move_of_a_host_atom_angstrom": {"within 5 Å": 0.5, "beyond": 0.08}, "included_correction_for_periodic_images_eV": 0.04, "near_atoms_angstrom": {"Ge35": [-0.52, 0.93, -0.43], "Ge44": [0.66, -0.86, 0.75], "H243": [0.46, 1.9, 0.53], "Ge27": [-2.03, -0.7, -1.95], "Ge52": [2.03, 0.62, 2.13], "Ge34": [2.07, -2.21, -0.7], "Ge28": [0.61, 2.13, -2.27], "Ge43": [-2.31, 2.08, 0.76], "Ge49": [-0.81, -2.25, 2.15], "Ge47": [3.42, 2.05, 0.71], "Ge36": [2.03, 3.47, -0.74], "Ge60": [0.58, 2.03, 3.52], "Ge31": [3.42, -0.74, -2.17], "Ge51": [-0.82, 3.46, 2.13], "Ge17": [-0.77, -2.25, -3.45], "Ge20": [1.97, 0.65, -3.65], "Ge26": [0.65, -3.66, -2.07]}}, "change of HSE06's formation energy in a cell of twice the area, eV": 0.07, "higher_forms_without_the_electronic_search": {"r²SCAN": [{"eV_higher": 0.05, "net_spin_moment_mu_B": 0, "new_bonds_angstrom": {"Ge60–H243": 1.66}}, {"eV_higher": 0.1, "net_spin_moment_mu_B": 0, "new_bonds_angstrom": {"Ge42–H243": 1.67}}, {"eV_higher": 0.82, "net_spin_moment_mu_B": 0, "new_bonds_angstrom": {"Ge43–H243": 1.54}, "broken_bonds_angstrom": {"Ge43–Ge51": 3.84}}]}}], "agreement_of_the_functionals": {"formation_energies_of_one_sign": "3 of 3"}, "run_times": ["r²SCAN relaxation in our DFT code, 31 runs (242 to 243 atoms): 102 to 1,484 s each on 16 vCPUs (AMD EPYC, AMD EPYC 9755, AMD EPYC 9R45, Intel Xeon, Intel Xeon 6975P-C).", "search of the defect's forms with the learned potential PET-MAD, 2 runs (243 atoms): 283 to 363 s each on 16 vCPUs (AMD EPYC).", "r²SCAN single point with a search for lower states in our DFT code, 4 runs (242 to 243 atoms): 150 to 596 s each on 16 vCPUs (AMD EPYC, Intel Xeon).", "r²SCAN rough single points on the proposed forms in our DFT code, 5 runs (243 atoms): 32 to 465 s each on 16 vCPUs (AMD EPYC, Intel Xeon).", "relaxations with a learned potential, and not DFT, 6 runs (243 atoms): 5 to 6 s each on one shared H100.", "HSE06 relaxation in our DFT code, 5 runs (242 to 243 atoms): 231 to 2,843 s each on 32 vCPUs (AMD EPYC, AMD EPYC 9755, Intel Xeon).", "HSE06 single point with a search for lower states in our DFT code (242 atoms): 51 s on one H100.", "HSE06 single point with a search for lower states in our DFT code, 5 runs (243 atoms): 1,127 to 4,383 s each on 32 vCPUs (AMD EPYC, AMD EPYC 9755, Intel Xeon).", "HISS single point with a search for lower states in our DFT code, 3 runs (243 atoms): 1,234 to 4,396 s each on 32 vCPUs (AMD EPYC, AMD EPYC 9755, Intel Xeon).", "HISS single point with a search for lower states in our DFT code (242 atoms): 83 s on one H200.", "TASK single point with a search for lower states in our DFT code, 4 runs (242 to 243 atoms): 160 to 423 s each on 16 vCPUs (AMD EPYC, Intel Xeon).", "HSE06 relaxation in our DFT code (484 atoms): 52 s on one H100.", "HSE06 relaxation in our DFT code, 3 runs (485 atoms): 838 to 1,753 s each on 60 vCPUs (AMD EPYC)."]}